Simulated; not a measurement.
{"formula": "Na3OsN2", "space_group": "P2_1/c", "property": "Bader charges", "method": {"name": "r²SCAN, with Bader's analysis of the density", "program": "our DFT code", "known_error": "In our tests on over 100 crystals, our DFT code's and VASP's mean charges of an element differed by 0.01 e in the median, and by about 0.3 e at most, in perchlorates, where our DFT code's match a calculation with all the electrons."}, "notes": ["A Bader charge is not an oxidation state: in a salt it's usually smaller, and in an alloy it also counts how the atoms share the space.", "Our own script averages the atoms' charges, and gives any maximum of the density on a bond between two like atoms of a non-metal or metalloid to those atoms.", "The values leave out spin–orbit coupling."], "structure": {"cell": {"a": 5.654, "b": 8.664, "c": 9.007, "beta": 113.39}, "sites": [["Na", "4e", 0.203, 0.0957, 0.1625], ["Na", "4e", 0.2392, 0.7471, 0.2619], ["Na", "4e", 0.2625, 0.0372, 0.5255], ["Os", "4e", 0.3626, 0.1107, 0.8853], ["N", "4e", 0.0776, 0.0361, 0.7333], ["N", "4e", 0.4856, 0.7081, 0.0711]], "relaxed_in": "r²SCAN", "starting_structure": "a calculated one from the Materials Project"}, "values": {"mean_charges_e": {"Na": 0.83, "Os": 0.32, "N": -1.41}, "mean_basin_volumes_Å3": {"Na": 9.6, "Os": 29.9, "N": 21.3}}, "ground_state": {"method": "r²SCAN", "program": "our DFT code", "energy_above_hull_meV_per_atom": 49, "magnetic_order": "none"}, "notes_on_the_results": {"notes": ["The remaining notes are on the crystal's structure and ground state.", "At its size, the gap in r²SCAN is typically 20 to 40% too narrow, by our tests, and can be under half the real one."]}, "run_times": {"this_property": ["Our DFT code, r²SCAN single point with Bader charges (24 atoms, 108 k-points): 20 s on 16 vCPUs (Intel Xeon)."]}}